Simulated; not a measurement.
{"formula": "Sr4Se3S", "space_group": "R-3m", "property": "point defect", "of": {"defect": "Sr vacancy", "site": ["Sr", "6c", 0, 0, 0.127]}, "method": {"name": "r²SCAN+rVV10 supercell at one k-point, searched from several starting structures in PBEsol, corrected for its size, and set against HSE06's band edges", "program": "VASP 6.6.1, with our DFT code for the band edges and the permittivity, and pydefect 0.10.1 for the correction", "known_error": "This sort of defect wasn't checked systematically, but donors' levels deeper than 0.1 eV were 0.4 eV from measured ones on average, and anion vacancies' 0.6 eV, and localised holes were up to 0.8 eV too deep; formation energies were 0.5 eV off for Schottky and Frenkel pairs, nearly all in halides, and a like calculation of neutral oxygen vacancies was 0.8 eV off."}, "notes": ["At a charge of 0 or above, the vacancy's holes can bond the anions around it in many ways. So further starting structures brought those anions together, or moved one towards the empty site. The most promising new structures, if any, were also relaxed in r²SCAN+rVV10, and count where it finds them clearly lower. A still lower one isn't ruled out.", "The remaining notes are on the crystal's structure and ground state.", "The gap in r²SCAN+rVV10 is typically 20 to 30% too narrow, by our tests."], "caution": "Some of these results are doubtful; see the notes after them.", "values": {"host_band_gap_eV": 3.09, "stable_charges": null, "transition_levels": [{"charges": "0/-1", "above_valence_band_eV": null, "below_conduction_band_eV": null}, {"charges": "-1/-2", "above_valence_band_eV": 0.91, "below_conduction_band_eV": 2.18, "kind": "hole localised at the defect"}], "formation_energy_with_fermi_level_at_valence_band_top_eV": {"+2": 2.08, "0": null, "-1": 3.27, "-2": 4.18}, "formation_energy_with_fermi_level_in_mid_gap_eV": 1.09, "growth_for_these_energies": {"favours_the_defect": "most", "chemical_potentials_from_elements_at_0_K_eV": {"Sr": -4.78}, "in_equilibrium_with": ["elemental Se", "solid SrSe from the Materials Project"]}, "opposite_growth": {"chemical_potentials_from_elements_at_0_K_eV": {"Sr": 0.0}, "in_equilibrium_with": ["elemental Sr"], "adds_to_formation_energy_eV": 4.78}, "unpaired_electrons": {"-1": 1, "-2": 0}, "capture_of_a_carrier": {"charge_before": -1, "captures": "electron", "zero_phonon_line_eV": 2.18, "relaxation_energy_eV": 0.47, "mean_phonon_energy_meV": 20, "huang_rhys_factor": 23.4, "classical_barrier_to_nonradiative_capture_eV": 1.53, "emission_peak_if_radiative_eV": 1.7, "emission_width_at_300_K_eV": 0.38}}, "structure": {"cell": {"a": 4.373, "c": 42.869}, "sites": [["Sr", "6c", 0, 0, 0.127], ["Sr", "6c", 0, 0, 0.3757], ["Se", "3a", 0, 0, 0], ["Se", "6c", 0, 0, 0.2486], ["S", "3b", 0, 0, 0.5]], "relaxed_in": "r²SCAN+rVV10", "starting_structure": "a calculated one from the Materials Project"}, "ground_state": {"method": "r²SCAN+rVV10", "program": "our DFT code", "energy_above_hull_meV_per_atom": 4, "magnetic_order": "none"}, "notes_on_the_results": {"notes": ["Charges from +2 to −2 were calculated, in a supercell of 56 atoms whose images lie 11.6 Å apart. There, at one mean-value k-point, away from Γ, VASP relaxed 29 defect structures with PBEsol, and then, with r²SCAN+rVV10, the best at each charge that the defect held. A relaxation stops, often at its first step in the second functional, once it is predicted to gain under 4 meV more in the first or 8 meV in the second, and that gain is counted. One that runs out of steps may have up to 50 meV left. The size correction (after Kumagai and Oba) uses a static permittivity of 10.2. Of two sites it is on the one that is lowest at a charge of −2, by 0.12 eV in PBEsol. Its other charges were started only there, and on another site its levels may differ.", "Aligned by the mean electrostatic potential, HSE06's valence-band top lies 0.33 eV below r²SCAN+rVV10's, and its conduction-band bottom 0.19 eV above r²SCAN+rVV10's, whose gap is 2.57 eV with the supercell's settings. Unless it is said below, a deep level stays put while those edges move, so its depth changes by that edge's shift.", "The level (0/−1) isn't given: a further hole may well be held like the one before it, but this method can't show how deeply. At the level (−1/−2) the hole is localised on a single Se (one with 5 Sr neighbours). Its energy is taken from the orbital that it empties, in the distorted cell with that orbital filled, since r²SCAN would spread it out, and moves with the valence-band top from r²SCAN to HSE06.", "At a charge of −2, its 3 nearest S (at first 3.04 Å away) move about 0.15 Å outwards, and its 3 nearest Se (at first 3.11 Å away) move about 0.1 Å outwards. At a charge of +2, one Se atom nearby moves 2.7 Å, into the empty site, and then has 1 S at 2.31 Å and 1 Se at 2.44 Å. At a charge of −1 the defect has the localised hole. 71% of its orbital is on one Se, with 7% on another Se, 4.4 Å away. The first Se's 5 bonds to Sr, of 3.02 to 3.07 Å, lengthen by between 0.11 and 0.19 Å.", "At a charge of 0 it or the atoms near it can rearrange, but the best such structure that was found misses being stable by 0.50 eV where it comes nearest: one Se atom nearby moves 1.0 Å towards the site, and then has 1 Se at 2.44 Å, while one other Se atom moves 1.0 Å towards the site.", "These energies put the crystal 4 meV per atom above its competing phases of other formulas, which is within the functional's error, so it is taken as level with them, which narrows the chemical potentials' range or fixes them.", "At a charge of −1 the defect can capture an electron from the conduction-band bottom, which frees 2.18 eV. The atoms then move, by 2.9 amu^½ Å in mass-weighted distance, and give 0.47 eV to phonons, so the emission peaks at 1.70 eV. Of that relaxation, 0.17 eV is the correction for the cell's size, mostly for the ions' polarisation beyond it. The motion and its forces are only those within the cell. By the forces that set off that motion, the phonons' mean energy is 20 meV, and so the Huang–Rhys factor is 23. That makes the band 0.23 eV wide at half its height in the cold, and 0.38 eV at 300 K. The two states' parabolas cross 1.5 eV up, which is the classical barrier to capture without light. Any error in HSE06's gap passes into these energies. Stiff modes rule the phonons' mean energy, so the Huang–Rhys factor is a lower bound. In our tests in GaN, this method's emission peaks were 0.15 to 0.9 eV too low.", "These further numbers aren't settled. By r²SCAN+rVV10's own states, at +2, +1, 0, −1 and −2, without the trapped one, the metastable (0/−1) lies 0.48 eV above the valence-band top, and (+2/−2) lies 0.53 eV above the valence-band top. A carrier in a wide orbital is counted from its band edge there, and moves with it from r²SCAN to HSE06. The energy of so spread a hole depends on the cell. At its one k-point, the perfect crystal's highest filled level lies 0.14 eV below the valence-band top.", "Whether a charge more positive than 0 is stable isn't known, since that turns on an energy that this method can't give.", "These numbers aren't settled, and are only for information. The charges that came out stable are +2, −1 and −2. With the Fermi level at the valence-band top, the formation energy came out at 2.83 eV at a charge of +1 and 3.17 eV or less at 0. A bound isn't a run's energy, but that of the next charge with a weakly bound carrier added. Counted from the valence-band top, the runs put the level (+2/−1) at 0.40 eV.", "With the Fermi level less than 1.00 eV below the conduction-band bottom its energy is below zero, so it would form until it had pushed the Fermi level back.", "Only the nearest neighbours are listed, so longer bonds may be left out. HSE06 often makes so wide a gap too narrow, by a few tenths of an eV or, in the widest, by over 2 eV, so levels may lie further from one edge or both than is given, and one just inside the true gap may be missed. The edges' error also passes into the formation energies of charged states, and of those with a shallow or localised carrier."]}, "run_times": {"this_property": ["Our DFT code, r²SCAN single point, 2 runs (8 atoms): 5 s (49 k-points) and 12 s (196 k-points) on 4 vCPUs (AMD EPYC).", "Our DFT code, r²SCAN single point with band energies, 2 runs (8 atoms, 49 k-points): 9 s (bands at 9 k-points) and 11 s (bands at 41 k-points) on 4 vCPUs (AMD EPYC).", "Our DFT code, HSE06 single point with band energies (8 atoms, 49 k-points, bands at 1 k-point): 26 s on 16 vCPUs (AMD EPYC).", "Our DFT code, r²SCAN single point with band energies (8 atoms, 100 k-points, bands at 4 k-points): 16 s on 4 vCPUs (Intel Xeon).", "Our DFT code, r²SCAN DFPT Γ-point phonons, permittivity and Born charges with their ground state (8 atoms, 49 k-points, further k-points of its own for the field's response): 14 s on 16 vCPUs (AMD EPYC).", "pydefect, finite-size charge corrections, 30 runs: 2 to 4 s each on 4 vCPUs, summing to 78 s.", "Its runs, timed or not, include those on the perfect crystal, and any on an element, but not those behind its hull of competing phases."]}}